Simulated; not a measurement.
{"title": "A matched pair for the selective deposition of Ru: Ru(EtCp)₂, with AcOH as the inhibitor, on oxidised Mo and on SiOCH", "precursor": "Ru(EtCp)₂ [bis(ethylcyclopentadienyl)ruthenium]", "inhibitor": "AcOH [acetic acid]", "co-reactant": "H₂ [hydrogen]", "series": ["Selective deposition: Ru(EtCp)₂ [bis(ethylcyclopentadienyl)ruthenium], after AcOH [acetic acid], on two surfaces. The first is each member in turn, and the second is methylated amorphous SiO₂ (a model of SiOCH), with 2.8 Si–CH₃ and 1.4 OH per nm²", "Selective deposition: Ru(EtCp)₂ [bis(ethylcyclopentadienyl)ruthenium], after each inhibitor, on two surfaces. The first is amorphous MoO₃ with 4.1 OH per nm² (a model of molybdenum's native oxide), and the second is methylated amorphous SiO₂ (a model of SiOCH), with 2.8 Si–CH₃ and 1.4 OH per nm²"], "method": "Plane-wave PAW DFT, on periodic slabs. Learned potentials quenched any glass and proposed the poses and paths, and r²SCAN+rVV10 refined the lowest, so it gives the structures, bond lengths and charges. The other functionals' energies are single points on those structures, with hybrids only where the slab has a gap. A lower pose or path may exist, and only a few sorts of first reaction were searched. On a layer those were up to three sorts at what is left of the surface, and one attack on the inhibitor.", "known_errors": "Such calculations failed our test of whether they predict a measured selectivity. A kinetic rule, which we fixed beforehand, turned their energies into a call of growth on one surface, on the other, or with no selectivity. It was right for 22 of 50 published cases (44%), where always saying “no selectivity” is right for 25. Of the 25 selective cases it got 6 and had 3 backwards, and it called 9 of the other 25 selective. Where all the functionals agreed it was right for 19 of 38. On 24 further cases it got 11, as does that same guess. This tests the slabs, the energies and that rule together, and says nothing of any one energy's accuracy. The simpler comparisons of rates that are given here weren't tested themselves, and neither they nor the methods' agreement should be read as a forecast of whether or where a film grows. Each surface is one small, ideal patch, which is taken to stay as it is. A rate is that of the most reactive site that was found, however scarce, so a face with few such sites can seem as reactive as one with many. Steps, grain boundaries, dirt, later reactions, the precursor's decomposition in the gas and the growth of nuclei are left out, so a ratio of first steps' rates isn't a film's selectivity. This method's transition states missed our check against measurements: r²SCAN+rVV10 put 18 of 19, mostly of small molecules on silicon and metals, lower against the gas than experiments do, and was off by 0.38 eV on average (76% of their mean size, or 3.7 decades in a rate at 250 °C), and rev-vdW-DF2 by 0.30 eV (59%). A second check judged r²SCAN+rVV10's mean errors by pass marks that we fixed beforehand. Its measurements are mostly of small molecules, and its desorptions mostly of weakly bound ones, near 200 K. The 55 free-energy barriers to desorption from metals were 22% off, mostly too high, which passes, but is no better than guessing one value for all (rev-vdW-DF2 was 30% off, mostly too low, and misses). Without Au and Ag r²SCAN+rVV10's error is 32%, which would miss. The 31 on bare oxides and graphite were 18% off, which passes (rev-vdW-DF2 was 29% off, and misses). The 20 prefactors of desorption were 1.5 decades off, mostly too high, which only just passes, but is no better than guessing one value for all. The 16 free-energy barriers to a first reaction on metals were 26% off, mostly too low, which misses (rev-vdW-DF2 was 26% off, mostly too low, and misses). The 14 free-energy barriers to a layer's decomposition on metals were 51% off, mostly too high, which misses, and is no better than guessing one value for all (rev-vdW-DF2 was 50% off, and misses). The worst was four times too high, in a perfect layer that left its fragments no free site, and 3 more layers gave no value. The 10 chances that a precursor reacts at a collision were 4.2 decades off, too high in 8, which misses, and is no better than guessing one value for all (rev-vdW-DF2 was 4.0 decades off, too high in 8, and misses). About half of those references are our estimates from the dose that saturates a face, whereas the calculation is for its best site. The 12 chances that H₂ or CH₄ reacts at a collision with a metal were 1.6 decades off, too high in 12, which passes (rev-vdW-DF2 was 1.0 decades off, too high in 10, and passes). The 43 full layers' densities were 27% off, which misses. On metals the outcome was right for 42 of 43 molecules that react on heating, and 18 of 27 that leave whole, which misses. Another 5 of its slowest cases hadn't ended. No rate was checked for a precursor of Mo, Ru or Hf, on a native oxide, or for any precursor on a layer. The SiOCH slab may not be in its lowest form. ", "definitions": "Energies are electronic ones, in eV, with no zero-point term. A binding energy, a top and a reaction energy count from the surface and the molecule apart, and are negative where they lie lower. A reaction's top is its highest saddle, or what stands in for one, and its products may lie higher still. Its barrier is that top above the whole molecule's bound state, as it's given. No barrier was searched between that state and the gas or a path's start, so the desorption barrier is taken as the binding's size. A reaction's values are those of the site where its path was followed, and its product may lie lower at another. A table of the fastest reaction's rates takes each method's own fastest at each temperature. But on a layer each reaction's way in from the gas was followed too, and gives the top where it's the harder step. A layer's loss counts from the intact layer, with any co-reactant apart. It's that of one of the better-held molecules, so a weaker one may go sooner, and the last ones later. A method that has no value for it is given r²SCAN+rVV10's in the fates. Those and the uptakes are a freshly dosed layer's, before any co-reactant. A star marks what is bound to the surface, and ·H a molecule or ligand that has taken up a hydrogen.", "rates": {"about": "Rates are by transition-state theory, from each named method's energies on r²SCAN+rVV10's structures, with a value for each temperature. The spread is the range of the methods' logarithms. rev-vdW-DF2 and optB88-vdW are close kin, so their agreement shows little. Gases are ideal, with their translation, rigid rotation, symmetry number and spin. Calculated vibrations are r²SCAN+rVV10's harmonic ones, of the whole molecule and of the surface's light atoms that it engages. A small imaginary one counts as real, and any under 50 cm⁻¹ is raised to that. Estimated vibrations come from a rule of ours, which turns a gas's rigid motions into soft vibrations and is fitted to calculated ones, so their prefactors are only typical ones. On 919 calculated states, most of them outside that fit, it misses the free energy's thermal part by 12% on average (about 13-fold in a rate at 280 °C), and by far more with bulky ligands, so it's shifted to match a like calculated state where there is one. For a bulky precursor that is bonded or reacting on an insulator's layer, that shift instead comes from fits of ours to how tightly its structure is held, made on about 4,000 calculated states. With each face left out in turn, they miss those states' thermal part by 5% on average (about threefold in a rate at 250 °C). They're less sure in the most crowded states, and at a top that is no saddle. Every site is taken to cover 0.2 nm², to match the calculated one, to ignore its neighbours and to trap each molecule that strikes it while it's empty. Desorption follows from that by detailed balance. “At once” marks a constant over kT/h, about 10¹³ s⁻¹, where this theory fails and no spread is given. A reaction's rate is how fast an unreacted site is converted for good, if that were its only reaction. A product can fall back until its by-product leaves, or until a further step uses it up, which is assumed to take a second. Only the time that a site spends unreacted is counted, so a rate can exceed that step's. A layer's group that leaves as a molecule counts as lost only once it's in the gas. The rate includes the wait for a molecule, so it can't exceed the collisions, and methods that all reach that limit may still differ on the barrier. Tunnelling, other conformers and a weakly bound molecule's free gliding are left out, so the spread isn't the whole error. These are single steps on an ideal face, and not rates of growth.", "celsius": [150, 250, 350], "pressures_Pa": {"precursor": 10, "inhibitor": 100, "co-reactant": 100}}, "surfaces": {"oxidised Mo": {"is": "amorphous MoO₃ with 4.1 OH per nm² (a model of molybdenum's native oxide)", "note": "This is one patch of 1.5 nm² of one glass, whose sites differ from each other and from other patches'. It has a hollow about 5 Å deep. All of its Mo is Mo(VI), where a real native oxide has lower oxides and the metal beneath it, which can take or give electrons.", "slab's_band_edges_from_the_vacuum_eV": {"r²SCAN+rVV10": {"highest_filled": -8.36, "lowest_empty": -6.07}, "HSE06-D3(BJ)": {"highest_filled": -9.15, "lowest_empty": -5.84}}}, "SiOCH": {"is": "methylated amorphous SiO₂ (a model of SiOCH), with 2.8 Si–CH₃ and 1.4 OH per nm²", "note": "This is one patch of 1.5 nm² of one glass, whose sites differ from each other and from other patches'. It has strained small rings, and hollows about 5 Å deep. Its methyls are all on top, where a real low-k film also has them inside, and often pores.", "slab's_band_edges_from_the_vacuum_eV": {"r²SCAN+rVV10": {"highest_filled": -7.73, "lowest_empty": -1.43}, "HSE06-D3(BJ)": {"highest_filled": -8.57, "lowest_empty": -1.24}}}}, "precursor_on_the_clean_surfaces": {"oxidised Mo": {"cell": "1.46 nm², 105 atoms before the gas, 1×1 k-points and 540 eV", "doubts": ["Some of these results are doubtful; see the notes after them."], "whole_molecule": {"held_by": "its charge, as an ion, with no bond or hydrogen bond, going by distances", "shortest_distances_Å": {"its H to the face's Mo": 3.08}, "bader_charge_of_the_bound_molecule_e": 0.97, "binding_energy_eV": {"r²SCAN+rVV10": -1.49, "rev-vdW-DF2": -1.18, "optB88-vdW": -1.64, "HSE06-D3(BJ)": -1.62, "spread": "0.46 eV (31%)"}, "vibrations": "calculated", "desorption": {"log10_prefactor_per_second_at_250_C": 16.7, "log10_rate_constant_per_second": {"r²SCAN+rVV10": [0.5, 5.7], "rev-vdW-DF2": [4.2, 6.6, 8.2], "optB88-vdW": [-1.2, 2.2, 4.5], "HSE06-D3(BJ)": [-1.1, 2.4, 4.6]}}}, "fastest_reaction_by_r²SCAN+rVV10_at_250_C": {"equation": "O–H* + Ru(EtCp)₂ → O–Ru(EtCp)* + EtCpH", "sort": "exchange of its EtCp with the face's O–H", "lengths_at_its_top_Å": {"O–H, parting": 2.06, "H–C, forming": 1.11, "Ru–O, forming": 2.85}, "reaction_energy_with_the_by_product_in_the_gas_eV": {"r²SCAN+rVV10": 0.47, "rev-vdW-DF2": 0.59, "optB88-vdW": 0.31, "HSE06-D3(BJ)": 0.58, "spread": "0.28 eV (60%)"}, "desorption_barrier_of_the_by_product_eV": {"r²SCAN+rVV10": 1.32, "rev-vdW-DF2": 1.26, "optB88-vdW": 1.45, "HSE06-D3(BJ)": 1.18, "spread": "0.27 eV (20%)"}, "vibrations": "calculated", "log10_prefactor_per_second_at_250_C": 11.7}, "note_on_the_rates": "They take the molecule to wait as the bound ion, whose coverage isn't known. An empty site's rate, which is an upper limit, has a log10 of -0.9 at 250 °C in r²SCAN+rVV10.", "other_reactions": [{"equation": "Ru(EtCp)₂ → C₁₄H₁₇Ru* + H*, by C–H scission", "doubts": ["Some of these results are doubtful; see the notes after them."], "r²SCAN+rVV10": {"reaction_energy_eV": -1.27}, "notes_on_the_results": {"doubts": ["Another proposed path, which might be lower, came to nothing in DFT."]}}], "notes_on_the_results": {"doubts": ["In r²SCAN+rVV10 both the bound molecule and the face have gained spin, so an electron has probably moved between them, and the binding includes that.", "The bound molecule is an ion, with a Bader charge of +1.0 e and no bond to the face.", "D3's coefficients for Mo switch near these structures, by a step of about 0.18 eV for each such atom, so HSE06-D3(BJ)'s values are less sure.", "The program warned of the electronic state or energy of the bound molecule (changed order)."]}}, "SiOCH": {"cell": "1.45 nm², 109 atoms before the gas, 1×1 k-points and 540 eV", "whole_molecule": {"held_by": "no bond or hydrogen bond, going by distances", "shortest_distances_Å": {"its C to the face's H": 2.1}, "bader_charge_of_the_bound_molecule_e": 0.03, "binding_energy_eV": {"r²SCAN+rVV10": -0.84, "rev-vdW-DF2": -0.77, "optB88-vdW": -1.1, "HSE06-D3(BJ)": -0.97, "ωB97M-V": -0.9, "spread": "0.33 eV (39%)"}, "vibrations": "calculated", "desorption": {"log10_prefactor_per_second_at_250_C": 17.3, "log10_rate_constant_per_second": {"r²SCAN+rVV10": [8.6, 10.3, 11.4], "rev-vdW-DF2": [9.3, 10.9, 11.9], "optB88-vdW": [5.5, 7.8, 9.3], "HSE06-D3(BJ)": [7.0, 9.0, 10.3], "ωB97M-V": [7.8, 9.6, 10.8], "spread": [3.8, 3.1, 2.6]}}}, "fastest_reaction_by_r²SCAN+rVV10_at_250_C": {"equation": "O–H* + Ru(EtCp)₂ → O–Ru(EtCp)* + EtCpH", "doubts": ["Some of these results are doubtful; see the notes after them."], "sort": "exchange of its EtCp with the face's O–H", "lengths_at_its_top_Å": {"O–H, parting": 1.24, "H–C, forming": 1.35, "Ru–O, forming": 2.17}, "reaction_energy_with_the_by_product_in_the_gas_eV": {"r²SCAN+rVV10": 1.98, "rev-vdW-DF2": 1.89, "optB88-vdW": 1.57, "HSE06-D3(BJ)": 1.96, "ωB97M-V": 2.02, "spread": "0.45 eV (23%)"}, "desorption_barrier_of_the_by_product_eV": {"r²SCAN+rVV10": 1.73, "rev-vdW-DF2": 1.62, "optB88-vdW": 1.71, "HSE06-D3(BJ)": 1.57, "ωB97M-V": 1.57, "spread": "0.16 eV (9%)"}, "vibrations": "calculated", "log10_prefactor_per_second_at_250_C": 12.2, "notes_on_the_results": {"doubts": ["A stretch of its way has no located saddle, and a higher one may lie there."]}}}}, "inhibitor_on_the_clean_surfaces": {"oxidised Mo": {"cell": "1.46 nm², 105 atoms before the gas, 1×1 k-points and 540 eV", "doubts": ["Some of these results are doubtful; see the notes after them."], "whole_molecule": {"held_by": "2 hydrogen bonds between its O and the face's H and 1 hydrogen bond between its H and the face's O", "shortest_distances_Å": {"its O to the face's H": 1.61, "its H to the face's O": 1.65}, "bader_charge_of_the_bound_molecule_e": 0.04, "binding_energy_eV": {"r²SCAN+rVV10": -1.16, "rev-vdW-DF2": -1.04, "optB88-vdW": -1.15, "HSE06-D3(BJ)": -0.92, "ωB97M-V": -1.0, "spread": "0.24 eV (21%)"}, "vibrations": "calculated", "desorption": {"log10_prefactor_per_second_at_250_C": 17.5, "log10_rate_constant_per_second": {"r²SCAN+rVV10": [4.8, 7.3, 8.9], "rev-vdW-DF2": [6.3, 8.5, 9.9], "optB88-vdW": [5.0, 7.4, 9.0], "HSE06-D3(BJ)": [7.6, 9.6, 10.8], "ωB97M-V": [6.8, 8.9, 10.2], "spread": [2.8, 2.3, 1.9]}}}, "fastest_reaction_by_r²SCAN+rVV10_at_250_C": {"equation": "OH* + AcOH → OAc* + H₂O", "doubts": ["Some of these results are doubtful; see the notes after them."], "sort": "condensation of its O–H with the face's O–H group", "lengths_at_its_top_Å": {"O–H, parting": 1.12, "H–O, forming": 1.28, "Mo–O, forming": 2.06}, "desorption_barrier_of_the_by_product_eV": {"r²SCAN+rVV10": 0.59, "rev-vdW-DF2": 0.5, "optB88-vdW": 0.53, "HSE06-D3(BJ)": 0.48, "ωB97M-V": 0.5, "spread": "0.11 eV (19%)"}, "vibrations": "calculated", "log10_prefactor_per_second_at_250_C": 12.2, "notes_on_the_results": {"doubts": ["Another proposed path, which might be lower, came to nothing in DFT."]}}, "other_reactions": [{"equation": "AcOH → OAc* + H*, by O–H scission", "doubts": ["Some of these results are doubtful; see the notes after them."], "notes_on_the_results": {"doubts": ["At 250 °C its product mostly falls back.", "Another proposed path, which might be lower, came to nothing in DFT."]}}], "notes_on_the_results": {"doubts": ["D3's coefficients for Mo switch near these structures, by a step of about 0.17 eV for each such atom, so HSE06-D3(BJ)'s values are less sure."]}}, "SiOCH": {"cell": "1.45 nm², 109 atoms before the gas, 1×1 k-points and 540 eV", "doubts": ["Some of these results are doubtful; see the notes after them."], "whole_molecule": {"held_by": "1 hydrogen bond between its O and the face's H and 1 hydrogen bond between its H and the face's O", "shortest_distances_Å": {"its O to the face's H": 1.76, "its H to the face's O": 1.98}, "bader_charge_of_the_bound_molecule_e": 0.01, "binding_energy_eV": {"r²SCAN+rVV10": -0.85, "rev-vdW-DF2": -0.79, "optB88-vdW": -0.95, "HSE06-D3(BJ)": -0.86, "ωB97M-V": -0.85, "spread": "0.16 eV (19%)"}, "vibrations": "calculated", "desorption": {"log10_prefactor_per_second_at_250_C": 17.1, "log10_rate_constant_per_second": {"r²SCAN+rVV10": [8.2, 9.9, 11.1], "rev-vdW-DF2": [8.9, 10.5, 11.5], "optB88-vdW": [7.0, 8.9, 10.2], "HSE06-D3(BJ)": [8.1, 9.9, 11.0], "ωB97M-V": [8.2, 9.9, 11.1], "spread": [1.9, 1.6, 1.3]}}}, "fastest_reaction_by_r²SCAN+rVV10_at_250_C": {"equation": "OH* + AcOH → OAc* + H₂O", "sort": "condensation of its O–H with the face's O–H group", "lengths_at_its_top_Å": {"O–H, parting": 1.18, "Si–O, parting": 1.8, "H–O, forming": 1.21, "Si–O, forming": 1.83}, "desorption_barrier_of_the_by_product_eV": {"r²SCAN+rVV10": 0.4, "rev-vdW-DF2": 0.36, "optB88-vdW": 0.4, "HSE06-D3(BJ)": 0.39, "ωB97M-V": 0.37, "spread": "0.04 eV (10%)"}, "vibrations": "calculated", "log10_prefactor_per_second_at_250_C": 11.6}, "other_reactions": [{"equation": "AcOH → OAc* + H*, by O–H scission, opening one of the face's Si–O bonds", "notes_on_the_results": {"doubts": ["At 250 °C its product mostly falls back."]}}], "notes_on_the_results": {"doubts": ["The search for poses also met a reacted state (AcOH → C₂H₄O₂(CH₃)*, with what it took from the face in brackets) at about -1.0 eV in r²SCAN+rVV10, below the bound molecule and every product on the surface that is given. No path to it is given, so the molecule may be held more firmly than these values and rates suggest."]}}}, "inhibitor_layers": {"oxidised Mo": {"form": "a layer of C₂H₃O₂ from AcOH, held by O–Mo and C–Mo bonds, in place of some of the face's OH (AcOH + OH* → C₂H₃O₂* + H₂O)", "doubts": ["Some of these results are doubtful; see the notes after them."], "molecules_in_the_cell": 6, "molecules_per_nm2": 4.1, "height_Å": 1.6, "bonds_to_the_face": {"C–Mo": {"for_each_molecule": 0.3, "mean_Å": 2.57}, "O–Mo": {"for_each_molecule": 2.0, "mean_Å": 2.15}}, "share_of_the_face_hidden_from_above": 0.68, "widest_opening_from_above_Å": 3.6, "energy_of_adding_the_first_eV": {"r²SCAN+rVV10": -0.12, "rev-vdW-DF2": -0.08, "optB88-vdW": -0.16, "HSE06-D3(BJ)": -0.12, "ωB97M-V": -0.06, "spread": "0.10 eV (83%)"}, "loss_by_H₂": {"equation": "C₂H₃O₂* + H₂ → AcOH + H*", "doubts": ["An estimate of a top's vibrations is raised by 0.15 eV at 500 K, which is the median excess of the calculated ones in like losses.", "Some of these results are doubtful; see the notes after them."], "reaction_energy_with_the_by_product_in_the_gas_eV": {"r²SCAN+rVV10": 1.06, "rev-vdW-DF2": 0.89, "optB88-vdW": 1.08, "HSE06-D3(BJ)": 0.45, "ωB97M-V": 0.78, "spread": "0.63 eV (59%)"}, "vibrations": "calculated and estimated", "log10_rate_per_molecule_per_second": {"r²SCAN+rVV10": [-12.6, -9.5, -7.4], "rev-vdW-DF2": [-14.2, -10.9, -8.5], "optB88-vdW": [-13.5, -10.3, -8.1], "HSE06-D3(BJ)": [-8.9, -6.5, -4.9], "ωB97M-V": [-13.3, -10.1, -7.9], "spread": [5.3, 4.4, 3.6]}, "notes_on_the_results": {"doubts": ["A constrained structure stands in for its transition state, so its rate is rough.", "D3's coefficients for Mo switch near these structures, by a step of about 0.17 eV for each such atom, so HSE06-D3(BJ)'s values are less sure.", "The layer is crowded, in that its weakest molecule gains 0.6 eV less than a lone one in r²SCAN+rVV10. Any one molecule's loss can relieve that, so a fast loss may only thin the layer."]}}, "notes_on_the_results": {"doubts": ["At 200 °C, with the inhibitor at 100 Pa and what it gives off at 0.1 Pa, this layer's free energy is about 0.5 eV a cell above that of a layer of 2 molecules, by r²SCAN+rVV10 and a lone molecule's thermal terms. So it would fill only with more of the inhibitor, or less of that gas.", "D3's coefficients for Mo switch near these structures, by a step of about 0.17 eV for each such atom, so HSE06-D3(BJ)'s values are less sure."]}}, "SiOCH": {"form": "a layer of C₂H₃O₂ from AcOH, held by O–Si bonds, in place of some of the face's OH (AcOH + OH* → C₂H₃O₂* + H₂O)", "doubts": ["Some of these results are doubtful; see the notes after them."], "molecules_in_the_cell": 1, "molecules_per_nm2": 0.7, "height_Å": 2.2, "bonds_to_the_face": {"O–Si": {"for_each_molecule": 1.0, "mean_Å": 1.66}}, "share_of_the_face_hidden_from_above": 0.12, "widest_opening_from_above_Å": 12.2, "face's_protons_left_in_the_cell": {"O–H": 1}, "energy_of_adding_the_first_eV": {"r²SCAN+rVV10": 0.01, "rev-vdW-DF2": 0.06, "optB88-vdW": -0.03, "HSE06-D3(BJ)": 0.01, "ωB97M-V": -0.04, "spread": "0.10 eV"}, "loss_by_H₂": {"equation": "C₂H₃O₂* + H₂ → AcOH + H*", "reaction_energy_with_the_by_product_in_the_gas_eV": {"r²SCAN+rVV10": 1.08, "rev-vdW-DF2": 0.92, "optB88-vdW": 1.07, "HSE06-D3(BJ)": 0.93, "ωB97M-V": 1.06, "spread": "0.16 eV (15%)"}, "vibrations": "calculated", "log10_rate_per_molecule_per_second": {"r²SCAN+rVV10": [-14.5, -11.2, -8.9], "rev-vdW-DF2": [-13.9, -10.6, -8.4], "optB88-vdW": [-14.7, -11.3, -8.9], "HSE06-D3(BJ)": [-14.0, -10.7, -8.5], "ωB97M-V": [-16.7, -12.9, -10.3], "spread": [2.8, 2.3, 1.9]}}, "notes_on_the_results": {"doubts": ["The layer that we call full hides 12% of the face, not counting the face's own groups, and has an opening 12.2 Å wide. Molecules in another form might fill that."]}}}, "precursor_on_a_full_layer": {"oxidised Mo": {"cell": "1.46 nm², with 135 atoms in the slab and its layer, 1×1 k-points and a cutoff of 540 eV", "doubts": ["Some of these results are doubtful; see the notes after them."], "not_searched": ["The layer leaves no site for exchange of its EtCp with the face's O–H."], "whole_molecule": {"held_by": "no bond or hydrogen bond, going by distances", "shortest_distances_Å": {"its H to an inhibitor's O": 2.56}, "height_of_its_Ru_above_the_undisturbed_layer's_highest_heavy_atom_Å": 1.6, "bader_charge_of_the_bound_molecule_e": 0.11, "binding_energy_eV": {"r²SCAN+rVV10": -0.7, "rev-vdW-DF2": -0.63, "optB88-vdW": -0.95, "HSE06-D3(BJ)": -0.75, "spread": "0.32 eV (46%)"}, "vibrations": "estimated", "desorption": {"log10_prefactor_per_second_at_250_C": 18.2, "log10_rate_constant_per_second": {"r²SCAN+rVV10": [11.3, 12.6, "at once"], "rev-vdW-DF2": [12.1, "at once", "at once"], "optB88-vdW": [8.2, 10.2, 11.4], "HSE06-D3(BJ)": [10.6, 12.1, 13.1], "spread": [3.9, null, null]}}}, "fastest_reaction_by_r²SCAN+rVV10_at_250_C": {"equation": "Ru(EtCp)₂ → C₁₄H₁₇Ru* + H*, by C–H scission", "doubts": ["Some of these results are doubtful; see the notes after them."], "sort": "scission of one of its C–H bonds", "lengths_at_its_top_Å": {"C–H, parting": 2.26, "H–O, forming": 1.39, "C–O, forming": 1.31}, "reaction_energy_eV": {"r²SCAN+rVV10": -0.48, "rev-vdW-DF2": 0.03, "optB88-vdW": -0.36, "HSE06-D3(BJ)": -0.79, "spread": "0.82 eV (171%)"}, "vibrations": "calculated and estimated", "log10_prefactor_per_second_at_250_C": 12.3, "notes_on_the_results": {"doubts": ["By r²SCAN+rVV10 at 250 °C its product mostly falls back, so its rate rests on the assumed further step, and would be higher if that is quicker.", "The search met a form of the layer that lies 0.17 eV below the one that it was given, and its energies count from that.", "Other bonds changed too, or an inhibitor was pushed up, and the energies include that."]}}, "other_reactions": [{"equation": "[C₂H₃O₂]* + Ru(EtCp)₂ → EtCp* + [C₂H₃O₂]Ru(EtCp)*, where the inhibitor's group is in square brackets", "doubts": ["Some of these results are doubtful; see the notes after them."], "notes_on_the_results": {"doubts": ["No path was found.", "The potential's only paths drew an inhibitor or the face's own atom out through the layer, bonded two inhibitors, or moved a ligand within the precursor."]}}], "notes_on_the_results": {"doubts": ["The search met a form of the layer that lies 0.26 eV below the one that it was given, and its energies count from that.", "D3's coefficients for Mo switch near these structures, by a step of about 0.17 eV for each such atom, so HSE06-D3(BJ)'s values are less sure."]}}, "SiOCH": {"cell": "1.45 nm², with 114 atoms in the slab and its layer, 1×1 k-points and a cutoff of 540 eV", "whole_molecule": {"held_by": "no bond or hydrogen bond, going by distances", "shortest_distances_Å": {"its H to the face's O": 2.48}, "height_of_its_Ru_above_the_undisturbed_layer's_highest_heavy_atom_Å": 1.3, "bader_charge_of_the_bound_molecule_e": 0.02, "binding_energy_eV": {"r²SCAN+rVV10": -0.69, "rev-vdW-DF2": -0.62, "optB88-vdW": -0.95, "HSE06-D3(BJ)": -0.8, "ωB97M-V": -0.79, "spread": "0.33 eV (48%)"}, "vibrations": "estimated", "desorption": {"log10_prefactor_per_second_at_250_C": 18.2, "log10_rate_constant_per_second": {"r²SCAN+rVV10": [11.4, 12.7, "at once"], "rev-vdW-DF2": [12.2, "at once", "at once"], "optB88-vdW": [8.3, 10.2, 11.5], "HSE06-D3(BJ)": [10.0, 11.6, 12.7], "ωB97M-V": [10.2, 11.7, 12.8], "spread": [3.9, null, null]}}}, "fastest_reaction_by_r²SCAN+rVV10_at_250_C": {"equation": "O–H* + Ru(EtCp)₂ → O–Ru(EtCp)* + EtCpH", "sort": "exchange of its EtCp with the face's O–H", "lengths_at_its_top_Å": {"O–H, parting": 1.24, "H–C, forming": 1.36, "Ru–O, forming": 2.15}, "reaction_energy_with_the_by_product_in_the_gas_eV": {"r²SCAN+rVV10": 2.5, "rev-vdW-DF2": 2.48, "optB88-vdW": 2.11, "HSE06-D3(BJ)": 2.48, "ωB97M-V": 2.49, "spread": "0.39 eV (16%)"}, "desorption_barrier_of_the_by_product_eV": {"r²SCAN+rVV10": 1.55, "rev-vdW-DF2": 1.48, "optB88-vdW": 1.63, "HSE06-D3(BJ)": 1.36, "ωB97M-V": 1.36, "spread": "0.27 eV (17%)"}, "vibrations": "estimated", "log10_prefactor_per_second_at_250_C": 13.0}}}, "precursor_on_a_layer_with_one_molecule_missing": {"oxidised Mo": {"cell": "1.46 nm², with 130 atoms in the slab and its layer, 1×1 k-points and a cutoff of 540 eV", "doubts": ["Some of these results are doubtful; see the notes after them."], "whole_molecule": {"held_by": "no bond or hydrogen bond, going by distances", "shortest_distances_Å": {"its H to the face's O": 2.48}, "height_of_its_Ru_above_the_undisturbed_layer's_highest_heavy_atom_Å": 1.5, "bader_charge_of_the_bound_molecule_e": 0.23, "binding_energy_eV": {"r²SCAN+rVV10": -0.76, "rev-vdW-DF2": -0.66, "optB88-vdW": -1.01, "HSE06-D3(BJ)": -0.59, "spread": "0.42 eV (55%)"}, "vibrations": "estimated", "desorption": {"log10_prefactor_per_second_at_250_C": 18.2, "log10_rate_constant_per_second": {"r²SCAN+rVV10": [10.5, 12.0, 13.0], "rev-vdW-DF2": [11.7, 13.0, "at once"], "optB88-vdW": [7.6, 9.6, 11.0], "HSE06-D3(BJ)": [12.6, "at once", "at once"], "spread": [5.0, null, null]}}}, "notes_on_the_results": {"doubts": ["The search met a form of the layer that lies 0.23 eV below the one that it was given, and its energies count from that.", "D3's coefficients for Mo switch near these structures, by a step of about 0.17 eV for each such atom, so HSE06-D3(BJ)'s values are less sure."]}}, "SiOCH": "The cell holds one molecule, so this is the clean surface."}, "comparison": {"about": "These are calculated steps on ideal slabs, and no forecast of whether or where a film grows, even where the methods agree. A rule that we built on such steps called 22 of 50 published cases of selective deposition rightly (44%), where always saying “no selectivity” gets 25. What follows comes from the same states as the rates above. The precursor's uptake is how often an empty site gains it for at least a second. Where the bound molecule stays that long, every collision is assumed to count, less any that a calculated saddle before that state turns back. Otherwise it's the collisions times the chance of its likeliest reaction that leaves its central atom there. It has a range where a product can fall back or carry that atom off, or where the whole molecule, if it ignored its neighbours, would fill most sites but leaves within a second, as the further step that uses that state up takes a second or no time. Where r²SCAN+rVV10 has a by-product leave within that second, its calculated exit is the further step, and gives no range. By our own criterion the inhibitor stays where a lone molecule takes the layer's form within 100 s at 100 Pa, and then can't return to the gas within a second. A form that loses an H to a metal, or an acidic one to a bare metallic nitride's N or a metal's adsorbed O (whose hop to the metal is assumed), stays instead unless it's over 0.2 eV uphill in free energy, with that H adsorbed or gone as H₂ at 0.1 Pa, and always where we lack the H's energy. The layer is then taken to be complete, unless heat removes one of its molecules, or takes one over the top of a scission on a metal (other than a β hydrogen's), within a second, which may only thin it, and the precursor then has no rate. Nor has it where a form that wouldn't last crosses such a top, or loses one of two fragments other than H, sooner than it returns to the gas. Otherwise, where no form stays the surface is taken to be clean, though a few molecules may still break there, and where only another form does, whose layer wasn't calculated, the precursor has no rate. A layer is full by our own cut-off on what a further molecule gains, and a missing molecule's site is as it was before the inhibitor came. Further bonds, cross-links and reactions of a molecule's leftover ligands are left out, and only a few sorts of loss were searched. A form that has given off a by-product is assumed not to return, though on a hydroxylated oxide it might, by taking a neighbouring OH's proton.", "the_inhibitor's_fate": {"oxidised Mo": {"note": "These leave out its decomposition, which has no calculated rate.", "r²SCAN+rVV10": ["stays but may not fill its layer", "stays but may not fill its layer", "stays but may not fill its layer"], "rev-vdW-DF2": ["stays but may not fill its layer", "stays but may not fill its layer", "stays but may not fill its layer"], "optB88-vdW": ["stays but may not fill its layer", "stays but may not fill its layer", "stays but may not fill its layer"], "HSE06-D3(BJ)": ["stays but may not fill its layer", "stays but may not fill its layer", "stays but may not fill its layer"], "ωB97M-V": ["stays but may not fill its layer", "stays but may not fill its layer", "stays but may not fill its layer"]}, "SiOCH": {"note": "These leave out its decomposition, which has no calculated rate.", "r²SCAN+rVV10": ["stays", "stays", "stays"], "rev-vdW-DF2": ["stays", "stays", "stays"], "optB88-vdW": ["stays", "stays", "stays"], "HSE06-D3(BJ)": ["stays", "stays", "stays"], "ωB97M-V": ["stays", "stays", "stays"]}}, "log10_of_the_precursor's_uptake_on_oxidised Mo_over_that_on_SiOCH": {"without the inhibitor": {"r²SCAN+rVV10": ["13.5 to 22.8", "13.6 to 18.6", 10.7], "rev-vdW-DF2": ["12.2 to 22.0", 11.4, 8.9], "optB88-vdW": ["14.4 to 18.1", "11.8 to 14.7", 9.2], "HSE06-D3(BJ)": ["19.5 to 22.8", "13.1 to 18.4", 10.6], "spread": [7.3, 7.2, 1.8]}}, "at_250_C": {"the inhibitor": "By r²SCAN+rVV10, on oxidised Mo the inhibitor stays but may not fill its layer, and on SiOCH it stays. On oxidised Mo the full layer's free energy is about 0.4 eV a cell above that of 2 of its 6 molecules, with its by-product at 0.1 Pa, so it may not fill. On oxidised Mo no rate is given for the layer's loss by heat. On SiOCH the layer that we call full hides only 12% of the face, not counting any groups of the face's own. On SiOCH no rate is given for the layer's loss by heat.", "without the inhibitor": "By r²SCAN+rVV10, on oxidised Mo the precursor is taken up by reacting (O–H* + Ru(EtCp)₂ → O–Ru(EtCp)* + EtCpH), at about 10^-1 s⁻¹, or at about 10^4 s⁻¹ if the whole molecule, which is held as an ion, perhaps only one to a cell, but leaves within a second, is used up at once. On SiOCH the precursor is taken up by reacting (O–H* + Ru(EtCp)₂ → O–Ru(EtCp)* + EtCpH), at under 10^-10 s⁻¹. On SiOCH part of that reaction's way has no calculated top, so the rate may be too high. Its calculated uptake is at least tenfold faster on oxidised Mo by all 4 methods."}}}